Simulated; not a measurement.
{"formula": "BaAu2Bi2", "space_group": "I4/mmm", "property": "optical response and colour of a metal", "method": {"name": "r²SCAN+rVV10", "program": "dft", "known_error": "In our tests on 21 metals, its reflectance near 633 nm missed the measured one by 4 percentage points in the median, but by 19 to 28 in copper, TiN and AuAl₂, and in an earlier test by 38 in VN."}, "notes": ["The spectrum is that of independent particles, without local fields or spin–orbit coupling. The free electrons' damping isn't calculated, but taken as 0.1 eV. The transitions between bands are smeared by 0.1 eV, and their lifetimes, which would smooth peaks and dips, are left out.", "A reflectance is a flat surface's at normal incidence, and the colour is that of its mirror reflection in daylight. They and ε are means over polarisations. The film is free-standing and has that mean ε, and the sunlight is AM1.5G. The sphere is far smaller than the wavelength, and a value for a range is a mean over photon energy. The dip is the lowest clear local minimum from 390 to 750 nm, and its place is only rough.", "r²SCAN+rVV10 puts the filled d bands of Au too high, so any transitions from them begin too low, in a true metal by some tenths of an eV.", "The lowest plasmon is taken as the first energy at which ε₁ rises through zero with an ε₂ under 2, or under 5 if that zero is sharp. The strongest peak of energy loss can lie far higher. Over 8 eV ε₁ often grazes zero, so the plasmon can be many eV wide, and another zero could have counted. Its energy hasn't been tested against measurement."], "values": {"unscreened_plasma_energy_of_free_electrons_eV": 5.52, "least_unscreened_plasma_energy_over_polarisations_eV": 1.98, "polarisation_of_plasmon_and_onset": "across c", "lowest_plasmon_eV": 11.12, "interband_onset_eV": null, "reflectance_percent": {"450 nm": 42, "550 nm": 43, "633 nm": 54, "650 nm": 56}, "permittivity_at_633_nm": {"ε1": -0.04, "ε2": 14}, "dip_in_reflectance": {"wavelength_nm": 520, "reflectance_percent": 40}, "interband_ε2": {"0.5 eV": 28, "0.75 eV": 14, "1 eV": 12, "1.25 eV": 10, "1.5 eV": 10, "2 eV": 13, "3 eV": 15, "5 eV": 7.6}, "plasmonic_quality_−ε1/ε2_at_633_nm": 0.0, "colour_CIELAB": {"L*": 73, "a*": 8, "b*": 3, "C*": 8}, "sunlight_absorbed_by_an_opaque_piece_percent": 42, "daylight_through_a_10_nm_film_percent": 36, "width_of_hyperbolic_range_eV": 0.95, "absorption_of_a_small_sphere_in_water_um2_per_um3": {"400 to 700 nm": 20, "700 to 1350 nm": 5.2}, "mean_interband_ε2_from_800_to_2500_nm": 13}, "structure": {"cell": {"a": 4.723, "c": 12.77}, "sites": [["Ba", "2a", 0, 0, 0], ["Au", "4e", 0, 0, 0.3962], ["Bi", "4d", 0, 0.5, 0.25]], "relaxed_in": "r²SCAN+rVV10", "starting_structure": "a calculated one from the Alexandria database"}, "ground_state": {"method": "r²SCAN+rVV10", "program": "dft", "energy_above_hull_meV_per_atom": 34, "magnetic_order": "none"}, "notes_on_the_results": {"notes": ["The free electrons' plasma energy is 5.52 eV (6.6 across c and 2.0 along c). The plasmon is given for light polarised across c, where the crystal conducts best. That polarisation's ε₁ first rises through zero at 2.32 eV, but with an ε₂ of 7.7 that is too damped to count as a plasmon. The lowest zero that is sharp, or has little loss, is the plasmon at 11.12 eV.", "Up to 8 eV, the mean ε₂ of the transitions between bands has local peaks of 14 at 1.9 eV and 15 at 3.0 eV. For light polarised across c, the ε₂ of the transitions between bands is already over 1 at 0.3 eV, the lowest energy that is looked at, so no onset is given. A clear window, in which it stays under 1 just above the plasmon, is looked for only where the plasmon lies under 5 eV.", "At 633 nm, by axis, ε is −4.6 + 8.1i across c and 9.1 + 26i along c.", "Between 0.5 and 5 eV, a small sphere of it in water absorbs with its most prominent peak at 2.23 eV, where its cross-section for each volume is 22 μm² per μm³ and ε is −1.2 + 7.6i for the polarisation that absorbs most. By 5 eV that cross-section has risen further, to 72. The sphere's plasmon needs ε₁ near −3.5 and a small ε₂.", "From 0.73 eV to 1.68 eV the crystal is hyperbolic: ε₁ is negative for one polarisation and positive for another, and in both larger in size than ε₂. The loss matters least at 1.25 eV, where ε is −23 + 12i across c and 18 + 9.6i along c. Its lower end is set by the positive ε₁, and just beyond it ε is 12 + 12i along c. Its upper end is set by the negative ε₁, and just beyond it ε is −8.5 + 8.7i across c.", "The remaining notes are on the crystal's structure and ground state.", "The crystal lies 34 meV per atom above another structure of this formula, one built by analogy in space group P2_1/m."]}, "run_times": {"this_property": ["r²SCAN+rVV10 single point with independent-particle optics (5 atoms, 400 k-points, 200-point k-mesh for the optics, 86 bands, k·p interpolation between the k-points): 59 s on 4 vCPUs (Intel Xeon)."]}}